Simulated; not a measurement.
{"formula": "Cs10Te4S", "space_group": "I4/m", "property": "relaxed structure and formation energy", "method": {"name": "r²SCAN+rVV10", "program": "dft"}, "notes": ["A learned potential took the relaxation's first steps, and DFT finished it. No distortion of lower symmetry was looked for, except any that an order of spins or orbitals brings, so the crystal may be unstable against one.", "The values with spin–orbit coupling rest on a further run, with no atom moved. All the others leave it out.", "The hull is built from a list of measured and predicted phases of these elements, in the same method. Most of those were relaxed by a learned potential and then loosely by DFT, which in a few left the potential's cell as it was.", "A label such as Cs1 counts that element's sites, in the structure's order.", "The formation energy is relative to bcc Cs, trigonal Te and orthorhombic S₈.", "Our list of phases has no other structure of this formula, so none was compared.", "The gap in r²SCAN+rVV10 is typically 20 to 30% too narrow, by our tests.", "With spin–orbit coupling a gap in r²SCAN+rVV10 is usually too narrow, so it needn't be nearer the real one than the gap without."], "structure": {"cell": {"a": 13.737, "c": 8.715}, "sites": [["Cs", "4d", 0, 0.5, 0.25], ["Cs", "16i", 0.0948, 0.1906, 0.2363], ["Te", "8h", 0.2039, 0.3986, 0], ["S", "2a", 0, 0, 0]], "relaxed_in": "r²SCAN+rVV10", "before_relaxation": {"source": "a calculated one from the Alexandria database", "space_group": "I4/m", "cell": {"a": 13.977, "c": 8.853}, "sites": [["Cs", "4d", 0, 0.5, 0.25], ["Cs", "16i", 0.096, 0.1916, 0.2387], ["Te", "8h", 0.203, 0.3988, 0], ["S", "2a", 0, 0, 0]]}}, "values": {"formation_energy_eV_per_atom": -1.234, "energy_above_hull_meV_per_atom": 27, "cohesive_energy_eV_per_atom": 2.63, "band_gap_eV": 2.11, "gap_is_direct": false, "least_direct_gap_eV": 2.16, "density_g_per_cm3": 3.78, "volume_Å3_per_atom": 54.82, "magnetic_order": "none", "formation_energy_with_spin_orbit_eV_per_atom": -1.233, "band_gap_with_spin_orbit_eV": 1.98, "least_direct_gap_with_spin_orbit_eV": 2.06, "dimensions_of_bonding": 3, "is_polar": false, "nearest_neighbours_Å": {"Cs–S": 3.58, "Cs–Te": 3.8}, "neighbours": {"Cs1": "4 Te at 3.81 Å [CsTe₄ tetrahedron]", "Cs2": "1 S at 3.58 Å and 3 Te (1 at 3.80 and 2 at 3.83 Å) [CsSTe₃ tetrahedron, angles 106 to 112°]", "Te": "8 Cs (2 at 3.80, 2 at 3.81 and 4 at 3.83 Å) [TeCs₈ cube]", "S": "8 Cs at 3.58 Å [SCs₈ cube]"}, "lowest_mixture_of_other_formulas": [{"formula": "Cs2Te", "space_group": "Pnma", "share_of_atoms": 0.8, "formation_energy_eV_per_atom": -1.257, "structure_is_from": "the Materials Project"}, {"formula": "Cs2S", "space_group": "Pnma", "share_of_atoms": 0.2, "formation_energy_eV_per_atom": -1.279, "structure_is_from": "the Materials Project"}], "energy_above_that_mixture_meV_per_atom": 27}, "notes_on_the_results": {"notes": ["The relaxed crystal is itself among the listed phases, one from Alexandria.", "No moments survive from a start with parallel spins.", "The band gap is indirect, from the zone-boundary point k = (1, 0, 0) to Γ. The least direct gap lies at Γ. Here k is in the reciprocal axes of the conventional cell."], "on_the_method": {"known_error": "On compounds with a large volume per atom in our tests, it missed measured formation enthalpies by 0.06 eV per atom and volumes by 1.7% on average. Its competing phases and elements may have used any of our builds. Put on one zero, their energies agreed within 0.13 meV per atom in nine of ten, but about one magnetic run in fifty ended in another state."}}, "run_times": {"relaxation_and_ground_state": ["The learned potential PET-MAD, first guess at the structure, which DFT may not use (15 atoms): 13 s on 4 vCPUs (AMD EPYC).", "r²SCAN+rVV10 single point (15 atoms, 3×3×3 k-mesh, spin-polarised): 6 s on 16 vCPUs (AMD EPYC).", "r²SCAN+rVV10 single point (15 atoms, 3×3×3 k-mesh): 21 s on 4 vCPUs (Intel Xeon).", "r²SCAN+rVV10 relaxation, 2 runs (15 atoms): 13 s (3×3×3 k-mesh, 4 steps) and 16 s (45 k-points, 2 steps) on 16 vCPUs (Intel Xeon).", "r²SCAN+rVV10 single point with band energies, 3 runs (15 atoms, 3×3×3 k-mesh): from 10 s (bands at 10 k-points) to 25 s (bands at 39 k-points) on 16 vCPUs (Intel Xeon), summing to 56 s.", "r²SCAN+rVV10+SOC single point with band energies, 2 runs (15 atoms, 3×3×3 k-mesh): 26 s (bands at 8 k-points) and 45 s (with a search for the band edges over many further k-points) on 16 vCPUs (Intel Xeon).", "Together these used 45 vCPU-minutes."]}}